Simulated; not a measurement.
{"formula": "MgPd4Bi", "space_group": "C2/m", "property": "plasma frequency and Fermi velocity", "method": {"name": "r²SCAN", "program": "The DFT code and BoltzTraP2 26.3.1", "known_error": "In our tests on 28 metals, its plasma frequencies missed the measured ones by 13% in the median and were mostly too high, most of all in the magnets Fe and FeSn, at 1.7 and 2.6 times the measured."}, "notes": ["BoltzTraP2 interpolated the bands from 13300 irreducible k-points. The sums over the Fermi surface are at 300 K, without spin–orbit coupling. The plasma frequency is Drude's, unscreened. All electrons are taken to have one mean free path λ, which isn't calculated. Correlations that make electrons heavier are left out."], "values": {"plasma_frequency_eV": 5.33, "rms_fermi_velocity_1e5_m_per_s": 6.37, "resistivity_times_mean_free_path_1e-16_ohm_m2": 11.8, "lowest_plasma_frequency_eV": 4.75, "highest_plasma_frequency_eV": 5.86, "resistivity_times_mean_free_path_along_best_axis_1e-16_ohm_m2": 10.1, "resistivity_times_mean_free_path_along_worst_axis_1e-16_ohm_m2": 14.2}, "structure": {"cell": {"a": 9.273, "b": 3.817, "c": 6.08, "beta": 109.9}, "sites": [["Mg", "2a", 0, 0, 0], ["Pd", "4i", 0.3329, 0, 0.1576], ["Pd", "4i", 0.3366, 0, 0.6839], ["Bi", "2c", 0, 0, 0.5]], "relaxed_in": "r²SCAN", "starting_structure": "a calculated one from the Alexandria database"}, "ground_state": {"method": "r²SCAN", "program": "dft", "energy_above_hull_meV_per_atom": 61, "magnetic_order": "none"}, "notes_on_the_results": {"notes": ["The plasma frequency is 5.86 eV along b, 5.32 normal to the bc plane and 4.75 along c, with a root mean square of 5.33. On their own k-mesh, these sums have 0.45 states per eV and atom at the Fermi level.", "The resistivity times λ is 10.1 × 10⁻¹⁶ Ω m² along b, 11.9 at 4° from the normal to the bc plane and 14.2 at 4° from c, with a harmonic mean of 11.8."]}, "run_times": {"this_property": ["r²SCAN single point with band energies, 19 runs (6 atoms, 480 k-points): from 7 s (bands at 518 k-points) to 28 s (bands at 1,478 k-points) on 16 vCPUs, summing to 4.6 min.", "BoltzTraP2, band interpolation and Boltzmann transport, 3 runs (6 atoms, 5 bands): from 7 s (218 irreducible k-points) to 15 s (1,513 irreducible k-points) on 4 vCPUs (AMD EPYC), summing to 31 s.", "BoltzTraP2, band interpolation and Boltzmann transport, 2 runs (6 atoms, 5 bands): 76 s (4,521 irreducible k-points) and 7.3 min (13,300 irreducible k-points) on 32 vCPUs.", "Together these used 5.9 vCPU-hours."]}}